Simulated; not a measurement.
{"formula": "GaTaBr6", "space_group": "C2/m", "property": "spin–orbit splittings at the band edges", "method": {"name": "r²SCAN with spin–orbit coupling", "program": "dft", "known_error": "In our tests on 11 semiconductors with no atom heavier than tellurium, r²SCAN's split-off energies were typically 5% under the measured ones (in Carrier and Wei, arXiv:cond-mat/0403409), while its gaps are usually too narrow, and its spin splittings have had only one test against measurement (Sakano et al., arXiv:1205.3005)."}, "notes": ["The bands, and so the gap, were made self-consistent with spin–orbit coupling, with no atom moved.", "The crystal has an inversion, which with time reversal keeps every level twofold, so no band's spins are split.", "Coordinates of k are in the reciprocal axes of the conventional cell."], "caution": "The crystal's structure or ground state is in some doubt; see the notes after the results.", "structure": {"cell": {"a": 6.946, "b": 11.088, "c": 6.785, "beta": 107.55}, "sites": [["Ga", "2a", 0, 0, 0], ["Ta", "2d", 0, 0.5, 0.5], ["Br", "4i", 0.2623, 0, 0.7144], ["Br", "8j", 0.2108, 0.3392, 0.731]], "relaxed_in": "r²SCAN+rVV10", "starting_structure": "a calculated one from the Alexandria database"}, "values": {"r²SCAN_gap_without_the_coupling_eV": 0.84, "r²SCAN_gap_with_the_coupling_eV": 0.78, "valence_top_at": "zone-boundary point k = (0.5, 0.5, 0)", "conduction_bottom_at": "zone-boundary point k = (0, 1, 0.5)", "valence_spin_splitting_meV": 0, "valence_spin_splitting_coefficient_α_eV_Å": 0, "conduction_spin_splitting_meV": 0, "conduction_spin_splitting_coefficient_α_eV_Å": 0}, "ground_state": {"method": "r²SCAN+rVV10", "program": "dft", "energy_above_hull_meV_per_atom": 73, "magnetic_order": "none"}, "notes_on_the_results": {"notes": ["Without the coupling, the conduction edge at the zone-boundary point k = (0, 1, 0.5) has three levels within 396 meV. With it, the second pair of levels there lies 318 meV higher than the first, and the third 627 meV higher. The closest fit to one threefold level has a split-off energy of 383 meV, with the reverse of the coupling's sign in p orbitals. That doesn't count as a value, since levels so far apart may be unrelated, and fit by chance.", "Without the coupling, the valence edge isn't a threefold level that lies clear of the other bands, so it gets no split-off energy.", "The remaining notes are on the crystal's structure and ground state.", "At its size, the gap in r²SCAN+rVV10 is typically 20 to 40% too narrow, by our tests, and can be under half the real one."]}, "run_times": {"this_property": ["r²SCAN single point, 2 runs (8 atoms): 10 s (32 k-points) and 18 s (180 k-points) on 4 vCPUs (Intel Xeon).", "r²SCAN single point with band energies, 2 runs (8 atoms, 32 k-points): 14 s (bands at 37 k-points) and 22 s (bands at 89 k-points) on 4 vCPUs (Intel Xeon).", "r²SCAN+SOC single point with band energies (8 atoms, 32 k-points, with a search for the band edges over many further k-points): 5 s on 16 vCPUs (AMD EPYC).", "Together these used 5.6 vCPU-minutes."]}}